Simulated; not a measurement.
{"formula": "HfNiIrAl", "space_group": "F-43m", "property": "optical response and colour of a metal", "method": {"name": "r²SCAN", "program": "dft", "known_error": "In our tests on 21 metals, its reflectance near 633 nm missed the measured one by 4 percentage points in the median, but by 19 to 28 in copper, TiN and AuAl₂, and in an earlier test by 38 in VN."}, "notes": ["The spectrum is that of independent particles, without local fields or spin–orbit coupling. The free electrons' damping isn't calculated, but taken as 0.1 eV. The transitions between bands are smeared by 0.1 eV, and their lifetimes, which would smooth peaks and dips, are left out.", "A reflectance is a flat surface's at normal incidence, and the colour is that of its mirror reflection in daylight. They and ε are means over polarisations. The film is free-standing and has that mean ε, and the sunlight is AM1.5G. The sphere is far smaller than the wavelength, and a value for a range is a mean over photon energy. The dip is the lowest clear local minimum from 390 to 750 nm, and its place is only rough.", "These are the figures of the magnetic order that is given, and can change much with that order. The plasma energy and colour can be far off if the moments are false.", "The remaining notes are on the crystal's structure and ground state.", "r²SCAN can give a metal moments that are too large, or that the real one lacks, and can choose the wrong order."], "caution": "Some of these results are doubtful; see the notes after them.", "structure": {"cell": {"a": 6.195}, "sites": [["Hf", "4a", 0, 0, 0], ["Ni", "4c", 0.25, 0.25, 0.25], ["Ir", "4d", 0.75, 0.75, 0.75], ["Al", "4b", 0.5, 0.5, 0.5]], "relaxed_in": "r²SCAN", "starting_structure": "a calculated one from the Alexandria database"}, "values": {"unscreened_plasma_energy_of_free_electrons_eV": null, "lowest_plasmon_eV": null, "interband_onset_eV": 0.34, "reflectance_percent": {"450 nm": 37, "550 nm": 40, "633 nm": 42, "650 nm": 42}, "permittivity_at_633_nm": {"ε1": 6.1, "ε2": 14}, "dip_in_reflectance": {"wavelength_nm": 460, "reflectance_percent": 36}, "interband_ε2": {"0.5 eV": 30, "0.75 eV": 97, "1 eV": 63, "1.25 eV": 19, "1.5 eV": 15, "2 eV": 14, "3 eV": 13, "5 eV": 14}, "colour_CIELAB": {"L*": 69, "a*": 2, "b*": 3, "C*": 4}, "sunlight_absorbed_by_an_opaque_piece_percent": 49, "daylight_through_a_10_nm_film_percent": 35, "absorption_of_a_small_sphere_in_water_um2_per_um3": {"400 to 700 nm": 12, "700 to 1350 nm": 7.2}, "mean_interband_ε2_from_800_to_2500_nm": 53}, "ground_state": {"method": "r²SCAN", "program": "dft", "energy_above_hull_meV_per_atom": 9, "magnetic_order": "antiferromagnetic"}, "notes_on_the_results": {"notes": ["In this method it is a semimetal, whose few free carriers depend on how the Fermi level is smeared. Their plasma energy comes out about 0.6 eV, which is too rough to count as a value, and the plasmon gets none either.", "Up to 8 eV, the mean ε₂ of the transitions between bands has local peaks of 103 at 0.7 eV and 16 at 4.5 eV. It first reaches 1 at 0.34 eV.", "Between 0.5 and 5 eV, a small sphere of it in water absorbs with its most prominent peak at 1.64 eV, where its cross-section for each volume is 12 μm² per μm³ and ε is 1.8 + 12i. By 5 eV that cross-section has risen further, to 34. The sphere's plasmon needs ε₁ near −3.5 and a small ε₂.", "The remaining notes are on the crystal's structure and ground state.", "Spin–orbit coupling takes the ground state's density of states at the Fermi level from 0.05 to 0.10 per eV per atom."]}, "run_times": {"this_property": ["r²SCAN single point with independent-particle optics (8 atoms, 2,048 k-points, 131 bands, k·p interpolation between the k-points, spin-polarised): 3.5 min on 16 vCPUs (AMD EPYC)."]}}